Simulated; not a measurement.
{"formula": "YPdSb", "space_group": "F-43m", "property": "point defect", "of": {"defect": "Y vacancy"}, "method": {"name": "HSE06 supercell at one k-point, with the atoms held where r²SCAN left them after a search in PBEsol, and corrected for its size", "program": "VASP 6.6.1, with our DFT code for the band gap and the permittivities, and pydefect 0.10.1 for the correction"}, "notes": ["This method can miss carriers that trap themselves on low-spin Co in its oxides, so it may miss one on Pd here, and a shallow level may in truth be deep.", "A shallow level's depth isn't the hybrid's own, since the model takes its mass and permittivity from the study in r²SCAN."], "caution": "The crystal's structure or ground state is in some doubt; see the notes after the results.", "values": {"host_band_gap_eV": 0.43, "stable_charges": [0, -1, -2, -3], "transition_levels": [{"charges": "0/-1", "above_valence_band_eV": 0.01, "below_conduction_band_eV": 0.42, "kind": "shallow acceptor"}, {"charges": "-1/-2", "above_valence_band_eV": 0.06, "below_conduction_band_eV": 0.38, "kind": "shallow acceptor"}, {"charges": "-2/-3", "above_valence_band_eV": 0.13, "below_conduction_band_eV": 0.3, "kind": "shallow acceptor"}]}, "structure": {"cell": {"a": 6.575}, "sites": [["Y", "4a", 0, 0, 0], ["Pd", "4c", 0.25, 0.25, 0.25], ["Sb", "4b", 0.5, 0.5, 0.5]], "relaxed_in": "r²SCAN", "starting_structure": "a calculated one from the Materials Project"}, "ground_state": {"method": "r²SCAN", "program": "our DFT code", "energy_above_hull_meV_per_atom": 0, "magnetic_order": "none"}, "notes_on_the_results": {"notes": ["Charges from +3 to −3 were calculated, in a supercell of 48 atoms whose images lie 11.4 Å apart. There, at one mean-value k-point, away from Γ, VASP relaxed 17 defect structures with PBEsol, and then, with r²SCAN, the best at each charge that the defect held. A relaxation stops, often at its first step in the second functional, once it is predicted to gain under 4 meV more in the first or 8 meV in the second, and that gain is counted. One that runs out of steps may have up to 50 meV left. The size correction (after Kumagai and Oba) uses a static permittivity of 18.0.", "VASP then ran HSE06 on three of the defect's structures and on the perfect cell, with the atoms held. Those are the states that were stable in r²SCAN or might become so, and the hybrid hasn't tested any other charge. The valence-band top is the perfect cell's highest level, moved by r²SCAN's step from its k-point to the true top, and the gap of 0.4 eV is HSE06's by our DFT code. These values leave out spin–orbit coupling, which narrows the ground state's gap by 0.08 eV.", "As the Fermi level rises through the gap, the defect's charge goes from 0 to −1, then −2, then −3. (0/−1) is shallow: no deeper state of its hole was found, and a hydrogen-like model with a calculated band mass of 0.33 free-electron masses binds it by roughly 0.014 eV. (−1/−2) is shallow: no deeper state of its hole was found, and a hydrogen-like model with a calculated band mass of 0.33 free-electron masses binds it by roughly 0.056 eV. (−2/−3) is shallow: no deeper state of its hole was found, and a hydrogen-like model with a calculated band mass of 0.33 free-electron masses binds it by roughly 0.13 eV. No positive state was found to be stable in the gap.", "Counting from the valence-band top, the study from r²SCAN's energies, in the same gap, has (0/−1) shallow, about 0.014 eV from the valence-band top by a hydrogen-like model; (−1/−2) shallow, about 0.056 eV from the valence-band top by a hydrogen-like model; (−2/−3) shallow, about 0.13 eV from the valence-band top by a hydrogen-like model.", "At a charge of −3, its 4 nearest Pd (at first 2.85 Å away) move about 0.05 Å outwards, and its 6 nearest Sb (at first 3.29 Å away) move about 0.05 Å inwards.", "The remaining notes are on the crystal's structure and ground state.", "Without spin–orbit coupling, a narrow gap in r²SCAN of a compound of Sb, Te, Hg or Tl can be too wide as well as too narrow."], "on_the_method": {"known_error": "This sort of defect wasn't checked systematically, but donors' levels deeper than 0.1 eV were 0.3 eV from measured ones on average, and anion vacancies' 0.5 eV."}}, "run_times": {"this_property": ["Our DFT code, r²SCAN single point (3 atoms, 5×5×5 k-mesh): 2 s on 4 vCPUs (AMD EPYC 9R45).", "Our DFT code, HSE06 single point with band energies (3 atoms, 6×6×6 k-mesh, bands at 1 k-point): 12 s on 16 vCPUs (AMD EPYC).", "Our DFT code, r²SCAN single point with band energies (3 atoms, 7×7×7 k-mesh, bands at 4 k-points): 3 s on 4 vCPUs (AMD EPYC).", "Our DFT code, r²SCAN DFPT Γ-point phonons, permittivity and Born charges with their ground state (3 atoms, 7×7×7 k-mesh, further k-points of its own for the field's response): 26 s on 4 vCPUs (AMD EPYC).", "pydefect, finite-size charge corrections, 24 runs: 2 to 3 s each on 4 vCPUs, summing to 52 s.", "Its runs, timed or not, include those on the perfect crystal, and the semilocal search for the defect's structures."]}}